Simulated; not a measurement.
{"formula": "BaSrPd", "space_group": "F-43m", "property": "relaxed structure and formation energy", "method": {"name": "r²SCAN", "program": "dft", "known_error": "On alloys and other crystals with few anions or none in our tests, it missed measured formation enthalpies by 0.05 eV per atom and volumes by 1.5% on average. Its competing phases and elements may have used any of our builds. Put on one zero, their energies agreed within 0.13 meV per atom in nine of ten, but about one magnetic run in fifty ended in another state."}, "notes": ["A learned potential took the relaxation's first steps, and DFT finished it. No distortion of lower symmetry was looked for, except any that an order of spins or orbitals brings, so the crystal may be unstable against one.", "The hull is built from a list of measured and predicted phases of these elements, in the same method. Most of those were relaxed by a learned potential and then loosely by DFT, which in a few left the potential's cell as it was.", "In our tests the cohesive energies of 22 transition metals missed by 0.4 eV per atom on average, and a compound carries its elements' errors in proportion.", "The formation energy is relative to bcc Ba, fcc Sr (ferromagnetic in r²SCAN, unlike the real metal; the moments lower that metal by about 8 meV per Sr atom) and fcc Pd (ferromagnetic in r²SCAN, unlike the real metal; the moments lower that metal by about 10 meV per Pd atom).", "Our list of phases has no other structure of this formula, so none was compared."], "caution": "Some of these results are doubtful; see the notes after them.", "structure": {"cell": {"a": 7.651}, "sites": [["Ba", "4a", 0, 0, 0], ["Sr", "4b", 0.5, 0.5, 0.5], ["Pd", "4c", 0.25, 0.25, 0.25]], "relaxed_in": "r²SCAN", "before_relaxation": {"source": "a calculated one from the Open Quantum Materials Database", "space_group": "F-43m", "cell": {"a": 7.679}, "sites": [["Ba", "4a", 0, 0, 0], ["Sr", "4b", 0.5, 0.5, 0.5], ["Pd", "4c", 0.25, 0.25, 0.25]]}}, "values": {"formation_energy_eV_per_atom": -0.401, "energy_above_hull_meV_per_atom": 58, "cohesive_energy_eV_per_atom": 3.05, "band_gap_eV": 0.0, "states_at_fermi_level_per_eV_per_atom": 0.14, "unenhanced_sommerfeld_coefficient_mJ_per_K2_per_mol_of_atoms": 0.33, "density_g_per_cm3": 4.91, "volume_Å3_per_atom": 37.32, "magnetic_order": "none", "dimensions_of_bonding": 3, "is_polar": false, "nearest_neighbours_Å": {"Ba–Pd": 3.31, "Sr–Pd": 3.31}, "neighbours": {"Ba": "4 Pd at 3.31 Å and 6 Sr at 3.83 Å", "Sr": "4 Pd at 3.31 Å and 6 Ba at 3.83 Å", "Pd": "4 Sr at 3.31 Å and 4 Ba at 3.31 Å"}, "lowest_mixture_of_other_formulas": [{"formula": "Sr3Pd2", "space_group": "R-3", "share_of_atoms": 0.417, "formation_energy_eV_per_atom": -0.538, "structure_is_by_analogy": true}, {"formula": "Ba2SrPd", "space_group": "Immm", "share_of_atoms": 0.333, "formation_energy_eV_per_atom": -0.367, "structure_is_from": "Alexandria"}, {"formula": "Ba2Pd", "space_group": "R3m", "share_of_atoms": 0.25, "formation_energy_eV_per_atom": -0.452, "structure_is_from": "OQMD"}], "energy_above_that_mixture_meV_per_atom": 58}, "notes_on_the_results": {"notes": ["The states at the Fermi level are averaged over about 0.1 eV. Its bands overlap so little that this average may be what gives it most of them, so they and the Sommerfeld coefficient are only rough.", "No lower state came from starting with parallel spins.", "It has no gap, as the valence and conduction bands overlap, by at least 0.03 eV.", "Its bands, in r²SCAN, touch or overlap only slightly, and that functional can close a real gap."]}, "run_times": {"relaxation_and_ground_state": ["The learned potential PET-MAD, first guess at the structure, which DFT may not use (3 atoms): 11 s on 4 vCPUs (Intel Xeon).", "r²SCAN single point, 4 runs (3 atoms): from 8 s (7×7×7 k-mesh, spin-polarised, light settings) to 11 s (7×7×7 k-mesh, light settings) on 4 vCPUs (Intel Xeon), summing to 41 s.", "r²SCAN relaxation, 2 runs (3 atoms): 8 s (7×7×7 k-mesh, 5 steps) and 23 s (12×12×12 k-mesh, 3 steps) on 4 vCPUs.", "r²SCAN single point with band energies, 3 runs (3 atoms, 432 k-points): from 15 s (bands at 72 k-points) to 47 s (bands at 232 k-points) on 4 vCPUs (Intel Xeon), summing to 78 s.", "Together these used 11 vCPU-minutes."]}}